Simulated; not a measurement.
{"formula": "Co2VSn", "space_group": "Fm-3m", "property": "surface energy and work function", "of": {"face": "(1 1 1)", "terminations": ["Co, with Sn at 0.86 Å beneath it as cut", "V, with Co at 0.86 Å beneath it as cut"]}, "method": {"name": "r²SCAN on a slab", "program": "dft", "known_error": "In our r²SCAN tests on four faces of Fe and Ni, work functions were 0.25 to 1.0 eV too low, and Fe's mean surface energy matched measurement; other magnets' are untested."}, "notes": ["Those differ slightly, which adds to the error of any difference between the runs, and can by itself fail a check.", "The surface stress is rough: in our test on one face of a metal, it went from 0.8 to 1.9 N/m with the mesh and the thickness.", "The moments are sizes, for each element's outermost atoms, however deep those lie. Each is within a sphere whose radius is about 0.4 of its atom's shortest bond, so a change in that bond at the face changes the value by that alone.", "The cut breaks 25.9 Co–V (2.59 Å), 19.4 Co–Co (2.99 Å), 19.4 V–Sn (2.99 Å) and 12.9 Co–Sn (2.59 Å) bonds per nm², for the two new faces together.", "The slab's two sides differ, so its energy and stress are their means, and any pair of numbers is in the order of the terminations.", "The slab is bare and stoichiometric. A learned potential (PET-OMat) chose its cut and starting positions, from which r²SCAN relaxed it, with its middle held. A reconstruction may have been missed, and no other thickness was tried.", "The values leave out spin–orbit coupling.", "The remaining notes are on the crystal's structure and ground state.", "r²SCAN can give a metal moments that are too large, or that the real one lacks, and can choose the wrong order."], "caution": "Some of these results are doubtful; see the notes after them.", "structure": {"cell": {"a": 5.975}, "sites": [["Co", "8c", 0.25, 0.25, 0.25], ["V", "4a", 0, 0, 0], ["Sn", "4b", 0.5, 0.5, 0.5]], "relaxed_in": "r²SCAN", "starting_structure": "a measured one from the Crystallography Open Database", "slab": {"atoms": 12, "thickness_A": 10.3, "surface_cell": {"a": 4.22, "b": 4.22, "gamma": 120.0}}}, "values": {"mean_surface_energy_J_per_m2": 2.23, "work_function_eV": [3.85, 4.15], "mean_tensile_surface_stress_averaged_over_directions_N_per_m": -0.2, "outer_atoms_move_out_from_slab_middle_A": [{"Co": -0.47}, {"V": -0.14}], "moment_within_spheres_of_topmost_atoms_μB": [{"Co": 0.86, "V": 0.27}, {"Co": 0.87, "V": 2.05}], "their_moment_within_spheres_in_the_crystal_μB": [{"Co": 1.2, "V": 0.77}, {"Co": 1.2, "V": 0.77}]}, "ground_state": {"method": "r²SCAN", "program": "dft", "energy_above_hull_meV_per_atom": 0, "magnetic_order": "ferromagnetic"}, "notes_on_the_results": {"notes": ["The slab was started in the crystal's magnetic order, and no other was tried, but the spins of some Co atoms near a face turned over.", "Another cut of this face gives 2.26 J/m²."]}, "run_times": {"this_property": ["The learned potential PET-OMat, first guess at the structure, which DFT may not use (4 atoms): 11 s on 4 vCPUs (AMD EPYC).", "The learned potential PET-OMat, screening and relaxations of candidate slabs, 3 runs (at most 96 atoms): from 21 s (1 face) to 97 s (7 faces) on 16 vCPUs, summing to 2.6 min.", "r²SCAN relaxation in a fixed cell, with its SCF unconverged (20 atoms, 63 k-points, spin-polarised, cell with vacuum): 4.4 min on 16 vCPUs (AMD EPYC).", "r²SCAN relaxation in a fixed cell, 4 runs (spin-polarised, cell with vacuum): from 83 s (12 atoms, 81 k-points, 4 steps) to 27 min (20 atoms, 63 k-points, 7 steps) on 16 vCPUs (AMD EPYC), summing to 39 min.", "r²SCAN single point (20 atoms, 130 k-points, spin-polarised, cell with vacuum): 3.7 min on 16 vCPUs (AMD EPYC).", "r²SCAN single point, 3 runs (4 atoms, spin-polarised): from 77 s (3,211 k-points) to 4.9 min (4,030 k-points) on 4 vCPUs (AMD EPYC), summing to 8.3 min.", "r²SCAN single point, 6 runs (spin-polarised): from 25 s (16 atoms, 169 k-points, cell with vacuum) to 2.4 min (32 atoms, 100 k-points, cell with vacuum) on 16 vCPUs (AMD EPYC), summing to 7.9 min.", "r²SCAN relaxation in a fixed cell (32 atoms, 49 k-points, spin-polarised, cell with vacuum, 5 steps): 1.8 min on 16 vCPUs (AMD EPYC).", "Together these used 16 vCPU-hours.", "These runs were for 5 cuts of its faces together."]}}